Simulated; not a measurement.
{"formula": "LaPt3Si2", "space_group": "C2/m", "property": "plasma frequency and Fermi velocity", "method": {"name": "r²SCAN", "program": "The DFT code and BoltzTraP2 26.3.1", "known_error": "In our tests on 28 metals, its plasma frequencies missed the measured ones by 13% in the median and were mostly too high, most of all in the magnets Fe and FeSn, at 1.7 and 2.6 times the measured."}, "notes": ["BoltzTraP2 interpolated the bands from 2118 irreducible k-points. The sums over the Fermi surface are at 300 K, without spin–orbit coupling. The plasma frequency is Drude's, unscreened. All electrons are taken to have one mean free path λ, which isn't calculated. Correlations that make electrons heavier are left out."], "values": {"plasma_frequency_eV": 2.66, "rms_fermi_velocity_1e5_m_per_s": 3.3, "resistivity_times_mean_free_path_1e-16_ohm_m2": 26.1, "lowest_plasma_frequency_eV": 1.92, "highest_plasma_frequency_eV": 3.27, "resistivity_times_mean_free_path_along_best_axis_1e-16_ohm_m2": 18.9, "resistivity_times_mean_free_path_along_worst_axis_1e-16_ohm_m2": 48.0}, "structure": {"cell": {"a": 15.065, "b": 4.113, "c": 7.631, "beta": 113.32}, "sites": [["La", "4i", 0.1577, 0, 0.0816], ["Pt", "4i", 0.0296, 0, 0.3403], ["Pt", "4i", 0.3213, 0, 0.5801], ["Pt", "4i", 0.3829, 0, 0.2724], ["Si", "4i", 0.1738, 0, 0.6356], ["Si", "4i", 0.4859, 0, 0.8318]], "relaxed_in": "r²SCAN", "starting_structure": "a calculated one from the Alexandria database"}, "ground_state": {"method": "r²SCAN", "program": "dft", "energy_above_hull_meV_per_atom": 90, "magnetic_order": "none"}, "notes_on_the_results": {"notes": ["The plasma frequency is 3.27 eV along b, 2.63 at 13° from a and 1.92 at 13° from the normal to the ab plane, with a root mean square of 2.66. On their own k-mesh, these sums have 0.45 states per eV and atom at the Fermi level.", "The resistivity times λ is 18.9 × 10⁻¹⁶ Ω m² along b, 24.3 at 15° from a and 48.0 at 15° from the normal to the ab plane, with a harmonic mean of 26.1."]}, "run_times": {"this_property": ["r²SCAN single point with band energies, 8 runs (12 atoms, 200 k-points): from 15 s (bands at 112 k-points) to 40 s (bands at 1,059 k-points) on 16 vCPUs, summing to 3.5 min.", "BoltzTraP2, band interpolation and Boltzmann transport, 4 runs (12 atoms, 7 bands): from 4 s (112 irreducible k-points) to 25 s (2,118 irreducible k-points) on 4 vCPUs (AMD EPYC), summing to 39 s.", "Together these used 58 vCPU-minutes."]}}